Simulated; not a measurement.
{"material": "C2/m TiO(201) on P6₃/mmc PdTe(10-10)", "family": "joints between two conductors", "design": {"substrate": "PdTe", "film": "TiO", "fit": 1}, "method": "One abrupt interface between two stoichiometric slabs in vacuum, at 0 K, with the film strained to the substrate. Indices are on the axes of each space group's standard setting. Each crystal was relaxed beforehand in r²SCAN+rVV10 in VASP. The learned potential PET-MAD ranked its faces and endings, and with D3 chose the arrangement, and but for magnetic metals and some other magnets set the film's thinning and inner displacements and each slab's far face, which DFT holds as they are. r²SCAN+rVV10 in our DFT code (PAW, 480 eV, dipole correction) relaxed up to 6 Å on each side of the interface, and the same atoms of each slab alone, for up to three pairs of endings. The values are those of the pair with the highest work of separation less the cost of its two cuts, which is the potential's less what the bare slabs gain in DFT.", "check_against_measurements": {"summary": "The works were compared with published values for 30 pairs. The 6 pairs of solid elements, whose values rest on estimated surface energies, were 0.27 J/m² off (root mean square), but the 24 of a metal on a carbide, nitride or boride, mostly measured as liquid drops and then raised by 28% (the median by which the solid metals' calculated surface energies exceed their liquids' measured surface tensions), were 1.3 J/m² too high on average, and their differences hardly beat predicting none (1.15 against 1.26 J/m²). The work functions of 41 faces, nearly all of elements, were 0.31 eV off, and 0.11 eV too low on average. Works between other compounds, and the distance, are unchecked. About a fifth of the library was added after this comparison: most of its magnets, ordered alloys and semimetals, every crystal of over 24 atoms, and those with Pr, Nd or a noble gas.", "properties": {"work of separation": {"bar": "missed, with an error in a change of 1.18 J/m², against a bar of 0.45 and 1.44 for predicting no change", "least_change_taken_as_resolved": "1.45 J/m²"}, "contact potential": {"bar": "missed, with an error in a change of 0.41 eV, against a bar of 0.30 and 0.82 for predicting no change", "least_change_taken_as_resolved": "0.45 eV"}}}, "warnings": ["Nothing tests how far the two crystals would react in time, or whether this interface could be grown. Other faces, endings or oxygen contents can give very different values."], "caution": "Some of these results are doubtful; see the notes after them.", "substrate": {"formula": "PdTe", "space_group": "P6_3/mmc", "lattice_lengths_A": [4.17, 4.17, 5.708], "face": "(10-10)", "cells_in_the_ending": 1, "outer_planes_before_relaxing": "Te, Pd₂ at 1.2 Å, Te at 2.4 Å", "on_the_relaxed_bare_face": "each element's outermost atom lies at a depth of 0.0 Å for Te and 1.2 Å for Pd", "bare_work_function_eV": 4.96}, "film": {"formula": "TiO", "space_group": "C2/m", "lattice_lengths_A": [9.291, 4.128, 5.825], "face": "(201)", "cells_in_the_ending": 1, "outer_planes_before_relaxing": "TiO, TiO at 0.6 Å, Ti at 1.1 Å, TiO at 1.6 Å", "on_the_relaxed_bare_face": "each element's outermost atom lies at a depth of 0.0 Å for O and 0.2 Å for Ti", "note": "The lattice lengths are the unstrained crystal's, and the bare levels the strained film's.", "bare_work_function_eV": 2.95}, "fit": "2 cells of TiO(201) on 3 of PdTe(10-10), with [010] along [1-210], in 71.4 Å² and 128 atoms; the film is strained by +1.1% and +1.0% in the plane and −0.7% along its normal", "values": {"work_of_separation_J_per_m2": 2.03, "shortest_distance_across_A": 2.51, "contact_potential_eV": -2.01}, "standard_errors": {"work_of_separation_J_per_m2": 0.01, "contact_potential_eV": 0.02, "shortest_distance_across_A": 0.04}, "definitions": {"work_of_separation_J_per_m2": "The energy to part the interface into two relaxed slabs, with the film still strained.", "shortest_distance_across_A": "The shortest distance between an atom of the substrate and one of the film.", "contact_potential_eV": "The film's work function less the substrate's, on the bare faces that join.", "standard_errors": "Rough allowances for tied endings, a field in a slab, charge in r²SCAN's bands or a semimetal's gap on the k-mesh. They aren't statistical, and leave out the method's own error."}, "search": ["the learned potential PET-MAD, with D3's dispersion, relaxed 30 placings of 3 pairs of endings, and has a work of separation of 2.07 J/m² for this one", "PdTe ends, before relaxing and in one cell of its face, in Te, Pd₂ at 1.2 Å, Te at 2.4 Å", "TiO ends, before relaxing and in one cell of its face, in TiO, TiO at 0.6 Å, Ti at 1.1 Å, TiO at 1.6 Å"], "other_endings": ["in the same DFT with TiO ending in TiO, Ti at 0.6 Å, TiO at 1.1 Å, TiO at 1.6 Å, which ranks 0.00 J/m² behind: contact potential −1.97 eV and work of separation 2.02 J/m², with a bare work function of 2.99 eV for TiO and Ti–Pd nearest across (its joined cell's furthest atom, of Pd, moved 2.13 Å; less sure, for a rearranged joined cell)", "in the same DFT with TiO ending in TiO, O at 0.6 Å, TiO at 1.1 Å, TiO at 1.6 Å, which ranks 0.85 J/m² behind: contact potential −2.30 eV and work of separation 1.19 J/m², with a bare work function of 2.66 eV for TiO and O–Pd nearest across (its joined cell's furthest atom, of Te, moved 1.32 Å; less sure, for a rearranged joined cell)", "another pair of endings ties with the first, in this ranking or in the potential's alone, so its values could have come first"], "bonding": "shortest distance across 2.51 Å (Ti–Pd, the film's atom first); contacts within 1.17 times their covalent radii and 0.7 Å of both atoms' shortest: Ti–Pd 5.6 per nm² at 2.51–3.10 Å, Ti–Te 9.8 per nm² at 2.69–2.94 Å", "structure": {"cell_A": [[4.17, 0.0, 0.0], [0.0, 17.125, 0.0], [0.0, 0.0, 40.32]], "symbols": "Te Pd Pd Te Te Pd Pd Te Te Pd Pd Te Te Pd Pd Te Te Pd Pd Te Te Pd Pd Te Te Pd Pd Te Te Pd Pd Te Te Pd Pd Te Te Pd Pd Te Te Pd Pd Te Te Pd Pd Te O Ti O O Ti Ti Ti O O Ti O Ti O O Ti Ti Ti O O Ti O Ti O O Ti Ti Ti O O Ti O Ti O O Ti Ti Ti O O Ti O Ti O O Ti Ti Ti O O Ti O Ti O O Ti Ti Ti O O Ti O Ti O O Ti Ti Ti O O Ti O Ti O O Ti Ti Ti O O Ti", "substrate_atoms": 48, "positions_from_the_learned_potential_A": [[0.01, 1.41, 7.08], [2.09, 0.01, 8.29], [2.09, 2.82, 8.28], [0.01, 4.27, 9.3], [2.09, 1.42, 10.68], [0.0, 17.11, 11.81], [4.17, 2.86, 11.81], [2.08, 4.28, 13.01], [0.0, 1.43, 14.21], [2.08, 0.16, 15.27], [2.12, 2.86, 16.06], [0.05, 4.5, 16.75], [1.97, 1.52, 18.49], [4.04, 16.85, 19.01], [4.02, 2.11, 20.18], [3.86, 4.53, 20.95], [0.01, 7.12, 7.08], [2.09, 5.72, 8.29], [2.09, 8.53, 8.28], [0.01, 9.98, 9.3], [2.09, 7.13, 10.68], [0.0, 5.69, 11.81], [4.17, 8.57, 11.81], [2.08, 9.99, 13.01], [0.0, 7.14, 14.21], [2.11, 5.65, 15.3], [2.08, 8.44, 15.7], [4.14, 9.98, 16.64], [2.26, 7.58, 18.3], [0.16, 6.1, 18.9], [0.34, 8.8, 19.59], [1.71, 11.25, 20.61], [0.01, 12.83, 7.08], [2.09, 11.43, 8.29], [2.09, 14.24, 8.28], [0.01, 15.69, 9.3], [2.09, 12.84, 10.68], [0.0, 11.4, 11.81], [4.17, 14.28, 11.81], [2.08, 15.7, 13.01], [0.0, 12.84, 14.21], [2.05, 11.32, 15.3], [2.1, 14.37, 15.37], [4.15, 15.96, 16.43], [1.95, 12.74, 17.52], [3.78, 11.39, 18.97], [4.04, 14.08, 18.54], [1.95, 15.22, 19.8], [3.87, 5.81, 33.24], [3.88, 7.54, 32.73], [1.79, 7.76, 32.82], [3.88, 9.68, 32.57], [1.79, 9.72, 32.17], [3.87, 11.5, 31.73], [1.79, 13.44, 31.59], [3.88, 13.53, 31.39], [3.88, 6.98, 30.87], [1.8, 7.03, 30.86], [1.79, 9.03, 30.36], [1.8, 11.05, 29.9], [3.88, 11.06, 29.77], [1.8, 13.08, 29.42], [3.88, 13.12, 29.28], [3.87, 6.49, 28.85], [1.8, 8.43, 28.45], [3.88, 8.5, 28.31], [1.8, 10.49, 27.9], [3.88, 10.51, 27.77], [3.88, 12.53, 27.36], [1.8, 5.97, 26.93], [3.88, 6.02, 26.85], [1.79, 7.99, 26.39], [3.87, 8.06, 26.25], [1.78, 10.0, 25.86], [3.87, 11.95, 25.44], [1.79, 12.01, 25.36], [1.8, 5.44, 24.9], [3.88, 5.46, 24.84], [3.87, 7.46, 24.34], [3.85, 9.5, 23.91], [1.76, 9.55, 23.8], [3.85, 11.52, 23.37], [1.77, 11.64, 23.29], [3.88, 13.53, 22.94], [3.87, 6.89, 22.43], [1.79, 6.92, 22.33], [3.81, 8.84, 21.98], [1.77, 8.82, 21.91], [1.79, 14.38, 33.24], [1.79, 16.1, 32.73], [3.88, 16.32, 32.82], [1.8, 1.12, 32.57], [3.88, 1.15, 32.17], [1.79, 2.94, 31.73], [3.88, 4.87, 31.59], [1.79, 4.97, 31.39], [1.8, 15.54, 30.87], [3.88, 15.59, 30.86], [3.88, 0.47, 30.36], [3.88, 2.48, 29.9], [1.79, 2.5, 29.77], [3.88, 4.51, 29.42], [1.8, 4.55, 29.28], [1.79, 15.06, 28.85], [3.88, 17.0, 28.45], [1.8, 17.06, 28.31], [3.88, 1.92, 27.9], [1.8, 1.95, 27.77], [1.8, 3.97, 27.36], [3.88, 14.54, 26.93], [1.8, 14.59, 26.85], [3.88, 16.56, 26.39], [1.8, 16.63, 26.26], [3.88, 1.45, 25.85], [1.81, 3.39, 25.42], [3.89, 3.45, 25.35], [3.88, 14.0, 24.92], [1.8, 14.02, 24.84], [1.81, 16.04, 24.39], [1.81, 0.96, 23.92], [3.9, 0.98, 23.77], [1.81, 2.95, 23.34], [3.89, 3.08, 23.27], [1.79, 4.99, 22.92], [1.83, 15.44, 22.51], [3.92, 15.44, 22.39], [1.83, 0.3, 22.04], [3.9, 0.21, 21.86]], "relaxed_positions_A": [[0.01, 1.41, 7.08], [2.09, 0.01, 8.29], [2.09, 2.82, 8.28], [0.01, 4.27, 9.3], [2.09, 1.42, 10.68], [0.0, 17.11, 11.81], [4.17, 2.86, 11.81], [2.08, 4.28, 13.01], [0.0, 1.43, 14.21], [2.08, 0.11, 15.29], [2.08, 2.85, 15.86], [0.03, 4.46, 16.7], [1.95, 1.61, 18.37], [4.03, 16.98, 18.93], [3.98, 2.13, 20.24], [3.86, 4.6, 20.89], [0.01, 7.12, 7.08], [2.09, 5.72, 8.29], [2.09, 8.53, 8.28], [0.01, 9.98, 9.3], [2.09, 7.13, 10.68], [0.0, 5.69, 11.81], [4.17, 8.57, 11.81], [2.08, 9.99, 13.01], [0.0, 7.14, 14.21], [2.09, 5.7, 15.35], [2.11, 8.51, 15.57], [4.17, 10.01, 16.61], [2.4, 7.58, 18.19], [0.32, 6.11, 18.79], [0.56, 8.84, 19.54], [1.77, 11.24, 20.62], [0.01, 12.83, 7.08], [2.09, 11.43, 8.29], [2.09, 14.24, 8.28], [0.01, 15.69, 9.3], [2.09, 12.84, 10.68], [0.0, 11.4, 11.81], [4.17, 14.28, 11.81], [2.08, 15.7, 13.01], [0.0, 12.84, 14.21], [2.06, 11.38, 15.33], [2.09, 14.33, 15.39], [4.15, 15.89, 16.41], [1.92, 12.74, 17.6], [3.87, 11.47, 18.99], [4.0, 14.17, 18.5], [1.94, 15.36, 19.76], [3.86, 5.76, 33.28], [3.86, 7.48, 32.77], [1.78, 7.71, 32.86], [3.87, 9.63, 32.61], [1.78, 9.66, 32.22], [3.86, 11.45, 31.77], [1.78, 13.38, 31.63], [3.86, 13.48, 31.43], [3.87, 6.92, 30.91], [1.78, 6.97, 30.91], [1.78, 8.98, 30.4], [1.78, 10.99, 29.94], [3.86, 11.01, 29.81], [1.78, 13.02, 29.47], [3.87, 13.06, 29.33], [3.86, 6.44, 28.89], [1.78, 8.38, 28.5], [3.87, 8.44, 28.35], [1.78, 10.43, 27.94], [3.87, 10.45, 27.81], [3.87, 12.48, 27.4], [1.78, 5.93, 26.98], [3.87, 6.01, 26.86], [1.78, 7.96, 26.44], [3.86, 8.06, 26.25], [1.78, 9.97, 25.86], [3.86, 11.88, 25.5], [1.77, 11.98, 25.38], [1.79, 5.36, 24.92], [3.87, 5.41, 24.81], [3.86, 7.45, 24.36], [3.83, 9.5, 23.92], [1.75, 9.52, 23.83], [3.85, 11.52, 23.39], [1.77, 11.6, 23.29], [3.87, 13.52, 22.99], [3.86, 6.85, 22.5], [1.77, 6.91, 22.36], [3.78, 8.81, 21.99], [1.74, 8.81, 21.92], [1.77, 14.32, 33.28], [1.78, 16.05, 32.77], [3.86, 16.27, 32.86], [1.78, 1.07, 32.61], [3.86, 1.1, 32.22], [1.77, 2.89, 31.77], [3.86, 4.82, 31.63], [1.78, 4.92, 31.43], [1.78, 15.49, 30.91], [3.87, 15.53, 30.91], [3.86, 0.42, 30.4], [3.87, 2.43, 29.94], [1.78, 2.45, 29.81], [3.87, 4.46, 29.47], [1.78, 4.5, 29.33], [1.77, 15.0, 28.89], [3.87, 16.94, 28.5], [1.78, 17.0, 28.35], [3.87, 1.87, 27.94], [1.78, 1.89, 27.81], [1.78, 3.91, 27.4], [3.87, 14.49, 27.0], [1.78, 14.59, 26.87], [3.87, 16.52, 26.45], [1.79, 16.64, 26.26], [3.87, 1.41, 25.86], [1.79, 3.32, 25.51], [3.87, 3.4, 25.3], [3.87, 13.93, 24.95], [1.78, 13.98, 24.82], [1.8, 16.02, 24.4], [1.79, 0.91, 23.94], [3.88, 1.01, 23.79], [1.79, 2.94, 23.43], [3.88, 3.13, 23.17], [1.78, 4.99, 22.92], [1.81, 15.47, 22.49], [3.91, 15.4, 22.37], [1.8, 0.33, 22.04], [3.88, 0.25, 21.91]], "largest_force_eV_per_A": 0.03}, "notes_on_the_results": {"warnings": ["The joined cell has rearranged, moving an atom of Te in PdTe by 1.9 Å, and another search could end elsewhere.", "The crystals have begun to react or mix, and the values include that. These atoms have lost at least half of their shortest bonds to their own crystal, and are bonded to the other: 1 Te of PdTe (from Pd to Ti).", "In the joined cell, through much of the slab of PdTe, some distances between neighbours have changed by about 0.4 Å beyond any strain, so it may no longer have the structure that is named."]}, "run_times": ["structure search with the learned potential PET-MAD and D3 (128 atoms): 393 s on 16 vCPUs (AMD EPYC).", "r²SCAN+rVV10 relaxation of a slab in our DFT code, 7 runs (48 to 128 atoms): 59 to 752 s each on 16 vCPUs (AMD EPYC, Intel Xeon).", "r²SCAN+rVV10 single point of a slab in our DFT code, 7 runs (48 to 128 atoms): 62 to 368 s each on 16 vCPUs (AMD EPYC, Intel Xeon)."]}